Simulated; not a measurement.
{"formula": "YAgCdCl6", "space_group": "P-31c", "property": "relaxed structure and formation energy", "method": {"name": "r²SCAN+rVV10", "program": "dft"}, "notes": ["A learned potential took the relaxation's first steps, and DFT finished it. No distortion of lower symmetry was looked for, except any that an order of spins or orbitals brings, so the crystal may be unstable against one.", "The hull is built from a list of measured and predicted phases of these elements, in the same method. Most of those were relaxed by a learned potential and then loosely by DFT, which in a few left the potential's cell as it was.", "In our tests the cohesive energies of 22 transition metals missed by 0.4 eV per atom on average, and a compound carries its elements' errors in proportion.", "Our list of phases has no other structure of this formula, so none was compared.", "r²SCAN+rVV10 puts Cu's and Ag's filled d levels too high, so such a compound's gap is typically 1 to 2 eV too narrow, and can close."], "values": {"formation_energy_eV_per_atom": -1.806, "energy_above_hull_meV_per_atom": 22, "cohesive_energy_eV_per_atom": 3.66, "band_gap_eV": 3.29, "gap_is_direct": false, "least_direct_gap_eV": 3.3, "density_g_per_cm3": 3.79, "volume_Å3_per_atom": 25.43, "magnetic_order": "none", "dimensions_of_bonding": 3, "is_polar": false, "nearest_neighbours_Å": {"Cd–Cl": 2.63, "Y–Cl": 2.64, "Ag–Cl": 2.75}, "neighbours": {"Ag": "6 Cl at 2.75 Å [AgCl₆ octahedron, angles 87 to 93°]", "Y": "6 Cl at 2.64 Å [YCl₆ octahedron]", "Cd": "6 Cl at 2.63 Å [CdCl₆ octahedron]", "Cl": "1 Cd at 2.63 Å, 1 Y at 2.64 Å and 1 Ag at 2.75 Å"}, "shortest_distances_of_other_pairs_Å": {"Y–Cd": 3.85}, "lowest_mixture_of_other_formulas": [{"formula": "YCl3", "space_group": "Cmcm", "share_of_atoms": 0.444, "formation_energy_eV_per_atom": -2.705, "structure_is_from": "our own calculations"}, {"formula": "CdCl2", "space_group": "R-3m", "share_of_atoms": 0.333, "formation_energy_eV_per_atom": -1.429, "structure_is_from": "the Materials Project"}, {"formula": "AgCl", "space_group": "Fm-3m", "share_of_atoms": 0.222, "formation_energy_eV_per_atom": -0.673, "structure_is_from": "the Materials Project"}], "energy_above_that_mixture_meV_per_atom": 22}, "structure": {"cell": {"a": 6.66, "c": 11.917}, "sites": [["Ag", "2b", 0, 0, 0], ["Y", "2c", "1/3", "2/3", 0.25], ["Cd", "2d", "2/3", "1/3", 0.25], ["Cl", "12i", -0.0013, 0.345, 0.1256]], "relaxed_in": "r²SCAN+rVV10", "before_relaxation": {"source": "a calculated one from the Alexandria database", "space_group": "P-31c", "cell": {"a": 6.767, "c": 12.274}, "sites": [["Ag", "2b", 0, 0, 0], ["Y", "2c", "1/3", "2/3", 0.25], ["Cd", "2d", "2/3", "1/3", 0.25], ["Cl", "12i", 0.001, 0.3478, 0.1283]]}}, "notes_on_the_results": {"notes": ["Through its 6 Cl, Ag shares corners with 6 Y and 6 Cd. Through its 6 Cl, Y shares edges with 3 Cd, and corners with 6 Ag. Through its 6 Cl, Cd shares edges with 3 Y, and corners with 6 Ag.", "The formation energy is relative to fcc Ag, hcp Y (ferromagnetic in r²SCAN+rVV10, unlike the real metal; the moments lower that metal by about 40 meV per Y atom), hcp Cd and Cl₂ molecules.", "The YCl₃ in the mixture lies 29 meV per atom below a measured form, which is in space group C2/m (COD 1528118).", "No moments survive from a start with parallel spins.", "The band gap is indirect, from a point near k = (0.52, −0.25, 0.48) to Γ. The least direct gap lies at Γ. Here k is in the reciprocal axes of the conventional cell."], "on_the_method": {"known_error": "On compounds with a large volume per atom in our tests, it missed measured formation enthalpies by 0.06 eV per atom and volumes by 1.7% on average. Its competing phases and elements may have used any of our builds. Put on one zero, their energies agreed within 0.13 meV per atom in nine of ten, but about one magnetic run in fifty ended in another state."}}, "run_times": {"relaxation_and_ground_state": ["The learned potential PET-MAD, first guess at the structure, which DFT may not use (18 atoms): 26 s on 4 vCPUs (Intel Xeon).", "r²SCAN+rVV10 single point (18 atoms, 32 k-points, spin-polarised): 12 s on 4 vCPUs (Intel Xeon).", "r²SCAN+rVV10 single point (18 atoms, 144 k-points): 8 s on 16 vCPUs (Intel Xeon).", "r²SCAN+rVV10 relaxation (18 atoms, 32 k-points, 5 steps): 13 s on 16 vCPUs (Intel Xeon).", "r²SCAN+rVV10 single point with band energies, 4 runs (18 atoms, 32 k-points): from 7 s (bands at 27 k-points) to 8 s (bands at 30 k-points) on 16 vCPUs (Intel Xeon), summing to 30 s.", "Together these used 16 vCPU-minutes."]}}